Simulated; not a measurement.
{"formula": "La2CuGaSe5", "space_group": "Cmc2_1", "property": "point defect", "of": {"defect": "Mg on La's site", "site": ["La", "4a", 0, 0.1174, 0]}, "method": {"name": "HSE06 supercell at one k-point, with the atoms held where r²SCAN+rVV10 left them after a search in PBEsol, and corrected for its size", "program": "VASP 6.6.1, with our DFT code for the band gap and the permittivities, and pydefect 0.10.1 for the correction"}, "notes": ["Only the nearest neighbours are listed, so longer bonds may be left out.", "A shallow level's depth isn't the hybrid's own, since the model takes its mass and permittivity from the study in r²SCAN.", "The remaining notes are on the crystal's structure and ground state.", "r²SCAN+rVV10 puts Cu's and Ag's filled d levels too high, so such a compound's gap is typically 0.6 to 1.1 eV too narrow, and can close."], "caution": "Some of these results are doubtful; see the notes after them.", "structure": {"cell": {"a": 4.085, "b": 17.989, "c": 11.919}, "sites": [["La", "4a", 0, 0.1174, 0], ["La", "4a", 0, 0.1323, 0.3838], ["Cu", "4a", 0, 0.2457, 0.6018], ["Ga", "4a", 0, 0.4259, 0.2312], ["Se", "4a", 0, 0.0434, 0.6251], ["Se", "4a", 0, 0.2933, 0.0264], ["Se", "4a", 0, 0.3136, 0.3373], ["Se", "4a", 0, 0.3614, 0.6894], ["Se", "4a", 0, 0.4992, 0.903]], "relaxed_in": "r²SCAN+rVV10", "starting_structure": "a calculated one from the Alexandria database"}, "values": {"host_band_gap_eV": 1.4, "stable_charges": [0, -1], "transition_levels": [{"charges": "0/-1", "above_valence_band_eV": 0.03, "below_conduction_band_eV": 1.37, "kind": "shallow acceptor"}]}, "ground_state": {"method": "r²SCAN+rVV10", "program": "our DFT code", "energy_above_hull_meV_per_atom": 43, "magnetic_order": "none"}, "notes_on_the_results": {"notes": ["Charges from +1 to −1 were calculated, in a supercell of 54 atoms whose images lie 10.9 Å apart. There, at one mean-value k-point, away from Γ, VASP relaxed nine defect structures with PBEsol, and then, with r²SCAN+rVV10, the best at each charge that the defect held. A relaxation stops, often at its first step in the second functional, once it is predicted to gain under 4 meV more in the first or 8 meV in the second, and that gain is counted. One that runs out of steps may have up to 50 meV left. The size correction (after Kumagai and Oba) uses a static permittivity of 16.7 to 18.6 by axis. Of two sites it is on the one that is lowest at a charge of −1, by 0.13 eV in PBEsol. Its other charges were started only there, and on another site its levels may differ.", "VASP then ran HSE06 on two of the defect's structures and on the perfect cell, with the atoms held. Those are the states that were stable in r²SCAN or might become so, and the hybrid hasn't tested any other charge. The valence-band top is the perfect cell's highest level, moved by r²SCAN's step from its k-point to the true top, and the gap of 1.4 eV is HSE06's by our DFT code.", "As the Fermi level rises through the gap, the defect's charge goes from 0 to −1. (0/−1) is shallow: no deeper state of its hole was found, and a hydrogen-like model with a calculated band mass of 0.67 free-electron masses binds it by roughly 0.03 eV. No positive state was found to be stable in the gap.", "Counting from the valence-band top, the study from r²SCAN+rVV10's energies, in the same gap, has (0/−1) shallow, about 0.03 eV from the valence-band top by a hydrogen-like model.", "At a charge of −1, it has 5 Se at 2.68 to 2.97 Å and 2 Cu at 2.94 Å, where La had 8 Se at 3.07 to 3.25 Å and 2 Cu at 3.42 Å (of which 3 Se are now 3.72 to 3.88 Å away), and lies 0.7 Å off the site.", "In HSE06 some of the charge is in a band at a charge of 0, so that state is left out.", "Much of the conduction-band bottom lies on La, whose 4f levels r²SCAN+rVV10 misplaces, so the defect's levels are less sure than usual.", "These further numbers aren't settled. A state at a charge of 0 isn't counted, since some of the charge is in a band. If it is counted, then by HSE06's own states, at 0 and −1, (0/−1) lies 0.07 eV above the valence-band top. The energy of so spread a hole depends on the cell. At its one k-point, the perfect crystal's highest filled level lies 0.12 eV below the valence-band top, and the hole gains up to 0.10 eV by exchange with itself."], "on_the_method": {"known_error": "Only two deep acceptors' levels were checked, which were 0.06 and 0.13 eV deeper than measured."}}, "run_times": {"this_property": ["Our DFT code, r²SCAN single point, 2 runs (18 atoms): 20 s (24 k-points) and 55 s (120 k-points) on 4 vCPUs (AMD EPYC).", "Our DFT code, r²SCAN single point with band energies (18 atoms, 81 k-points, bands at 86 k-points): 35 s on 16 vCPUs (AMD EPYC).", "Our DFT code, r²SCAN single point with band energies, 2 runs (18 atoms, 81 k-points, bands at 4 k-points): 42 to 49 s each on 4 vCPUs (AMD EPYC).", "Our DFT code, HSE06 single point (18 atoms, 60 k-points): 5.3 min on 32 vCPUs (AMD EPYC).", "Our DFT code, r²SCAN DFPT Γ-point phonons, permittivity and Born charges with their ground state (18 atoms, 81 k-points, 192-point k-mesh for the density and further k-points of its own for the field's response): 5.6 min on 16 vCPUs (AMD EPYC).", "pydefect, finite-size charge corrections, 9 runs: 2 s each on 4 vCPUs (AMD EPYC), summing to 18 s.", "Its runs, timed or not, include those on the perfect crystal, and the semilocal search for the defect's structures."]}}